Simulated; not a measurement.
{"formula": "TiRh", "space_group": "P4/mmm", "property": "orbital make-up of the electronic states", "method": {"name": "r²SCAN, with Löwdin's projections of the states", "program": "our DFT code", "known_error": "In our tests on 61 crystals, our DFT code and VASP agreed within 0.05 eV on a centre and 1 point on a share nine times in ten, but another choice of orbitals often changes a share by 10 to 60% of itself, and typically moves a centre by 0.1 eV, or by 0.3 for an early metal's d and 0.7 for a metal's p."}, "notes": ["Our DFT code projects the states on free atoms' orbitals, made orthogonal by Löwdin's method, and our own script averages over energy, so counts and shares are approximate.", "A shell's centre is the mean energy of the middle 80% of its filled states, over all its element's atoms, and its marks are the means around their 10% and 90% points. Its count includes its share of the bonds, so a formally empty shell has one too.", "Energies are from the Fermi level, and states are counted down to −12 eV, or −17 for Ti 3d. A shell may have gaps between its marks, so its centre is a mean and needn't be a level. Weight in a distant band can pull a mark far out, and the centre too.", "Densities of states are of both spins, and are converged to about 5%, except beside narrow peaks and in dips. Those at the Fermi level are averaged over about 0.1 eV, so beside a steep edge they take in its tail.", "The rest of the states lies in shells that aren't named, such as most elements' outer s, or in no orbital, as between the atoms. Most metals' empty p shells aren't projected on, so their neighbours' counts and shares take in part of that weight.", "The remaining notes are on the crystal's structure and ground state.", "A real form can lie above another if it is made at high pressure or temperature. DFT can also misrank two forms, as r²SCAN puts rutile above anatase, and hcp Co above bcc."], "caution": "The crystal's structure or ground state is in some doubt; see the notes after the results.", "values": {"filled_shells": {"Ti 3d": {"electrons_per_atom": 2.7, "centre_eV": -2.58, "lower_mark_eV": -4.8, "upper_mark_eV": -0.2}, "Rh 4d": {"electrons_per_atom": 8.3, "centre_eV": -3.45, "lower_mark_eV": -4.9, "upper_mark_eV": -1.8}}, "states_at_the_fermi_level_per_eV_per_atom": 1.12, "mean_states_per_eV_per_atom_in_ranges_from_the_fermi_level": {"−1.5 to 0 eV": 0.55, "−0.3 to 0 eV": 0.87, "0 to 0.3 eV": 1.1, "0 to 1.5 eV": 1.48}, "shares_at_the_fermi_level_percent": {"Ti 3d": 66, "Rh 4d": 24, "the rest": 10}, "states_at_the_fermi_level_per_eV_per_atom_of_its_element": {"Ti 3d": 1.49, "Rh 4d": 0.53}}, "structure": {"cell": {"a": 2.945, "c": 3.395}, "sites": [["Ti", "1a", 0, 0, 0], ["Rh", "1d", 0.5, 0.5, 0.5]], "relaxed_in": "r²SCAN", "starting_structure": "a calculated one from the Materials Project"}, "ground_state": {"method": "r²SCAN", "program": "our DFT code", "energy_above_hull_meV_per_atom": 24, "magnetic_order": "antiferromagnetic", "kind_of_order_is_decided_in_this_method": false}, "notes_on_the_results": {"notes": ["Within 1.5 eV of the Fermi level the density of states, per eV and atom and averaged over about 0.1 eV, is highest (1.85) at +1.40 eV. Within 1.5 eV of the Fermi level it is lowest (0.39) at −1.30 eV.", "The remaining notes are on the crystal's structure and ground state.", "The crystal lies 24 meV per atom above another structure of this formula, one built by analogy with a form of ZrRh, in space group Cmcm.", "The magnetic order is undecided, since the lowest states are too close to rank with confidence. DFT often gives a metal weak moments that the real one lacks, so this one's may not be real."]}, "run_times": {"this_property": ["Our DFT code, r²SCAN single point with density of states (4 atoms, 864 k-points, 4,840-point k-mesh for the density of states, spin-polarised): 27 s on 4 vCPUs (AMD EPYC)."]}}